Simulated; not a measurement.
{"formula": "La3Cu3Zn", "space_group": "Cmcm", "property": "plasma frequency and Fermi velocity", "method": {"name": "r²SCAN", "program": "The DFT code and BoltzTraP2 26.3.1", "known_error": "In our tests on 28 metals, its plasma frequencies missed the measured ones by 13% in the median and were mostly too high, most of all in the magnets Fe and FeSn, at 1.7 and 2.6 times the measured."}, "notes": ["BoltzTraP2 interpolated the bands from 2112 irreducible k-points. The sums over the Fermi surface are at 300 K, without spin–orbit coupling. The plasma frequency is Drude's, unscreened. All electrons are taken to have one mean free path λ, which isn't calculated. Correlations that make electrons heavier are left out."], "values": {"plasma_frequency_eV": 2.62, "rms_fermi_velocity_1e5_m_per_s": 2.56, "resistivity_times_mean_free_path_1e-16_ohm_m2": 19.6, "lowest_plasma_frequency_eV": 2.47, "highest_plasma_frequency_eV": 2.79, "resistivity_times_mean_free_path_along_best_axis_1e-16_ohm_m2": 18.3, "resistivity_times_mean_free_path_along_worst_axis_1e-16_ohm_m2": 21.4}, "structure": {"cell": {"a": 4.396, "b": 10.518, "c": 13.695}, "sites": [["La", "4c", 0, -0.0069, 0.25], ["La", "8f", 0, 0.2782, 0.1024], ["Cu", "4c", 0, 0.6888, 0.25], ["Cu", "8f", 0, 0.4353, 0.5852], ["Zn", "4a", 0, 0, 0]], "relaxed_in": "r²SCAN", "starting_structure": "a calculated one from the Alexandria database"}, "ground_state": {"method": "r²SCAN", "program": "dft", "energy_above_hull_meV_per_atom": 28, "magnetic_order": "none"}, "notes_on_the_results": {"notes": ["The plasma frequency is 2.79 eV along a, 2.59 along b and 2.47 along c, with a root mean square of 2.62. On their own k-mesh, these sums have 0.91 states per eV and atom at the Fermi level.", "The resistivity times λ is 18.3 × 10⁻¹⁶ Ω m² along a, 19.3 along b and 21.4 along c, with a harmonic mean of 19.6."]}, "run_times": {"this_property": ["r²SCAN single point with band energies, 11 runs (14 atoms, 180 k-points): from 17 s (bands at 60 k-points) to 68 s (bands at 320 k-points) on 16 vCPUs (AMD EPYC), summing to 9.7 min.", "BoltzTraP2, band interpolation and Boltzmann transport, 5 runs (14 atoms): from 2 s (10 bands, 60 irreducible k-points) to 24 s (11 bands, 2,112 irreducible k-points) on 4 vCPUs (AMD EPYC), summing to 38 s.", "Together these used 2.6 vCPU-hours."]}}